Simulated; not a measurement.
{"film": "amorphous In–Ga–Zn oxide (In:Ga:Zn = 1:1:2)", "defect": "an oxygen vacancy", "method": "Plane-wave PAW DFT in VASP 6.6.1, with the potentials In_d, Ga_d_GW, Zn, O and H, at 450 eV, in a periodic amorphous cell of about 72 metal atoms, made self-consistent at the one k-point (¼, ¼, ¼). Each run begins with a rough one in PBEsol, which in a charged cell gives a BRMIX warning, as it starts from neutral atoms. Every run is a single point at a structure that r²SCAN relaxed in our DFT code, in a cell that a learned potential had quenched. A defect's structure is a minimum from a search about one site. It needn't be the lowest there, nor its charge the stable one. The cell has one defect for about 100 O, and a uniform background cancels any charge. Its O are matched to the perfect film's by the least movement, which also names any vacant site, and a distance from the defect is from the nearest of that site and its H. r²SCAN and LAK are meta-GGAs, and HSE06 is a screened hybrid. A shift is a core electron's binding energy, as XPS sees it, less its element's mean in the perfect cell. An initial-state shift has no hole, and is that of the depth of r²SCAN's 1s level, for the metals too. A shift with the hole comes from the cost in total energy of taking an electron from one atom's O 1s, In 3d, Ga 2p or Zn 2p shell and out of the cell, while the valence electrons relax, without spin, and the atoms and the other core electrons are held. That cost less the 1s level's depth is set against its mean over eight O, or two atoms of that metal, drawn at random from the perfect cell, and the difference is added to the initial-state shift. A defect's cell is aligned with the perfect one on the levels of the half of the atoms that lie furthest from the defect. The atoms described are any hydroxyl's O, the nearest metal to any H on metal and, where electrons are trapped, the nearby metal or pair of metals whose spheres gain most s electrons in r²SCAN. Beside an H, those must also match the metals that hold the electrons in our DFT code. If that leaves no O or no metal, the most changed one is added, which is that within 4 Å whose 1s level the defect moves most, up or down. In, Ga and Zn count as bonded to O within 2.65, 2.35 and 2.5 Å, and to H within 2.45, 2.2 and 2.25, and H to O within 1.3.", "film's_making": "The film is modelled by 8 cubic, periodic and stoichiometric cells of 162 atoms, with no surface and no hydrogen of their own. A learned potential cooled each from a melt, at 30 K/ps from 1,900 to 700 K, at no pressure. Most compositions were cooled more slowly, but those like this one then tend to crystallise. r²SCAN relaxed the cells to zero pressure, though a cube keeps a shear stress of about 1 GPa, and aged them: it put a vacancy (neutral, and +2) or a proton at each O, or a hydride beside each metal atom, relaxed, undid that and relaxed again, and kept any form that was over 0.04 eV lower with no O–O or metal–metal bond. A wider search can still find lower ones. A sputtered or ALD film isn't made so, and its structure may differ.", "known_errors": "An initial-state shift can have the wrong sign beside a defect: in our first 450 or so defects, r²SCAN's hole added 0.4 to 1.0 eV at a hydroxyl, and took 0.3 to 1.0 eV from a metal with trapped electrons, 0.2 ± 0.1 from a hydride's metal and 0.1 ± 0.2 from an O beside a vacancy. Beside a charged defect that was alone, with no free carriers, the shifts would be roughly 0.2 eV higher for each positive charge and lower for each negative one, which can be 100% of them, and that isn't added. The few drawn atoms leave the zero of the shifts with a hole unsure by about 0.04 eV, or 8% of a shift of 0.5 eV. In five defects' cells, a cutoff of 600 eV or four k-points moved r²SCAN's shifts by at most 0.01 eV, or 2% of their mean size. Between gases, such shifts were within about 5% of those of PySCF with all electrons, though each metal had only two or three gases. No larger cell was tried, and no second code has repeated a film.", "lab_check": "Against hydroxyls' measured O 1s shifts in eight crystalline hydroxides and oxyhydroxides, r²SCAN's were 14% (0.16 eV) off on average, mostly too small, which passes our bar of 25%. LAK's and HSE06's were 12% off. In amorphous InGaZnO₄, ZnGa₂O₄ and ZnAl₂O₄, seven separations of O 1s from a metal's line, less the same in that metal's own oxide, were 92% (0.23 eV) off in r²SCAN, which misses that bar, though the sources themselves scatter by 0.1 to 0.3 eV. The shifts of metal–metal bonds in GaSe and InSe had the right sign and were 33% too small, but are too few for a test. No shift at a vacancy or a hydride was checked.", "series": "XPS shifts: oxygen vacancies in amorphous In–Ga–Zn oxide (In:Ga:Zn = 1:1:2)", "cell": {"name": "cell 1, site 81", "atoms_with_no_defect": "In18 Ga18 Zn36 O90", "side_Å": 12.81, "film's_density_g/cm³": 5.67}, "charge": "0", "metals_about_the_vacant_site_in_the_perfect_film": "GaZn2", "atoms_within_4_Å_of_the_defect_or_described_below,_by_their_numbers_in_this_cell,_xyz_in_Å": "the vacant site: 0.00 0.00 0.00; Ga 21: 0.96 -0.88 0.83; Zn 62: 0.71 0.30 -1.40; Zn 53: -1.56 -0.44 -0.34; O 92: 0.36 -0.23 2.47; O 116: -0.09 2.42 -1.26; O 118: 2.78 -0.28 0.62; O 117: 1.72 -1.92 -1.59; O 132: -2.60 -0.12 1.58; O 98: -2.04 -2.33 -0.08; O 90: 0.90 -2.75 1.20; Zn 61: -0.14 3.12 0.54; O 147: 0.15 -0.13 -3.17; Ga 23: -1.38 -0.58 2.89; O 157: 2.51 1.19 -1.81; O 129: -2.74 -0.02 -1.88; O 102: -0.46 2.69 2.37; Zn 37: 1.80 2.93 -1.50; In 14: 0.10 -2.19 -3.13", "about_this_form": ["The perfect film here is a lower form of the cell, to which the search for this defect led, though the drawn atoms are the first form's."], "atoms": [{"line": "O 1s of atom 116", "is": "the most changed O within 4 Å", "neighbours_(and_how_many_O_each_metal_has)": "Ga at 1.86 Å (4 O), Zn at 1.93 Å (4 O), Zn at 1.98 Å (4 O), Zn at 2.27 Å (4 O)", "from_the_defect_Å": 2.73, "in_the_perfect_film": "Ga at 1.83 Å (4 O), Zn at 1.91 Å (4 O), Zn at 1.94 Å (4 O), Zn at 2.50 Å (5 O)", "moved_from_there_Å": 0.13, "initial-state_shift_in_r²SCAN_eV": 0.21, "of_which_the_change_from_the_perfect_film_eV": 0.36, "shift_with_the_hole_eV": {"r²SCAN": 0.15, "LAK": 0.13, "HSE06": 0.16}}, {"line": "Ga 2p of atom 21", "is": "a metal with a share of the trapped electrons", "neighbours": "O at 1.87, 1.90 and 1.93 Å; nearest metal Zn at 2.53 Å", "from_the_defect_Å": 1.55, "in_the_perfect_film": "O at 1.83, 1.86, 1.87 and 1.89 Å; nearest metal Zn at 2.96 Å", "moved_from_there_Å": 0.32, "s_electrons_gained_in_r²SCAN": 0.06, "initial-state_shift_in_r²SCAN_eV": 0.16, "of_which_the_change_from_the_perfect_film_eV": 0.43, "shift_with_the_hole_eV": {"r²SCAN": -0.41, "LAK": -0.43, "HSE06": -0.45}}], "other_atoms_within_4_Å": {"columns": "the atom (and its neighbours), its distance from the defect in Å, its initial-state shift in r²SCAN, and the change in that from the perfect film, in eV", "rows": ["Zn 62 (4 O, was 5 O) 1.60 0.56 1.18", "Zn 53 (3 O, was 4 O) 1.65 0.70 0.93", "O 92 (InGa2) 2.51 -0.25 -0.01", "O 118 (In2GaZn) 2.86 -0.04 -0.04", "O 117 (In3Zn) 3.03 -0.52 -0.03", "O 132 (InGaZn2) 3.04 -0.04 0.00", "O 98 (InGaZn) 3.10 -0.39 0.09", "O 90 (InGaZn) 3.13 -0.18 -0.13", "Zn 61 (4 O) 3.17 0.03 0.04", "O 147 (In2Zn) 3.17 -0.64 0.01", "Ga 23 (4 O) 3.25 -0.14 -0.07", "O 157 (Zn4) 3.31 0.08 -0.07", "O 129 (InZn3) 3.32 -0.26 -0.04", "O 102 (In2Zn) 3.61 -0.50 -0.03", "Zn 37 (4 O) 3.75 0.37 0.14", "In 14 (5 O) 3.82 -0.06 -0.02"]}, "initial-state_shifts_in_r²SCAN_of_the_cell's_89_O": {"mean_change_from_the_perfect_film_of_the_11_within_4_Å_eV": 0.01, "greatest_eV": {"here": 0.91, "at_the_same_sites_in_the_perfect_film": 0.89}, "number_over_+0.8_eV": {"here": 2, "at_the_same_sites_in_the_perfect_film": 2}}, "mean_seconds_for_one_hole_on_16_vCPUs,_with_the_last_two_starting_from_r²SCAN's_orbitals": {"the start in PBEsol": 324, "r²SCAN": 551, "LAK": 640, "HSE06": 3421}, "run_times": ["r²SCAN ground state, with core levels and field gradients, in VASP, 2 runs (161 to 162 atoms): 653 to 822 s each on 16 vCPUs (AMD EPYC).", "single points with a core hole in r²SCAN, then LAK, then HSE06, in VASP, 2 runs (161 atoms): 4,658 to 5,218 s each on 16 vCPUs (AMD EPYC).", "LAK ground state, with core levels and field gradients, in VASP (161 atoms): 857 s on 16 vCPUs (AMD EPYC).", "HSE06 ground state, with core levels and field gradients, in VASP (161 atoms): 3,985 s on 16 vCPUs (Intel Xeon)."]}